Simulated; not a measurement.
{"formula": "LiTlIn2I4", "space_group": "P2/m", "property": "effective masses", "method": {"name": "r²SCAN+rVV10 without spin–orbit coupling or phonons, as the bare bands' conductivity masses, averaged over each edge's carriers at 300 K", "program": "The DFT code and BoltzTraP2 26.3.1", "known_error": "Without spin–orbit coupling, masses in compounds of Tl, Pb, Bi, Po or At can be far off, and in our tests on two lead chalcogenides were about four times the measured ones or more."}, "notes": ["A carrier's mass is the harmonic mean over directions.", "The distance to the next band is the least at one k-point, among the states within 0.1 eV of the edge.", "Spin–orbit coupling on its heavy atoms can change the masses markedly.", "Coordinates of k are in the reciprocal axes of the conventional cell.", "The remaining notes are on the crystal's structure and ground state.", "Without spin–orbit coupling, the gap in r²SCAN+rVV10 of a halide of Tl or Pb is typically about 10% too narrow.", "With spin–orbit coupling a gap in r²SCAN+rVV10 is usually too narrow, so it needn't be nearer the real one than the gap without."], "values": {"electron_mass_mₑ": 0.39, "electron_masses_by_direction_mₑ": {"along [101]": 0.3, "along [10−1]": 0.39, "along b": 0.56}, "electron_density_of_states_mass_mₑ": 0.41, "effective_density_of_conduction_states_at_300_K_per_cm3": 6.5e+18, "conduction_bottom_at": "zone-boundary point k = (0.5, 0.5, −0.5)", "distance_to_the_next_conduction_band_eV": 0.05, "hole_mass_mₑ": 0.29, "hole_masses_by_direction_mₑ": {"along b": 0.24, "at 2° from c": 0.3, "at 2° from the normal to the bc plane": 0.37}, "hole_density_of_states_mass_mₑ": 0.28, "effective_density_of_valence_states_at_300_K_per_cm3": 3.7e+18, "valence_top_at": "Γ", "distance_to_the_next_valence_band_eV": 1.84}, "structure": {"cell": {"a": 8.257, "b": 4.675, "c": 8.292, "beta": 108.48}, "sites": [["Li", "1a", 0, 0, 0], ["Tl", "1f", 0, 0.5, 0.5], ["In", "1e", 0.5, 0.5, 0], ["In", "1g", 0.5, 0, 0.5], ["I", "2m", 0.2347, 0, 0.7697], ["I", "2n", 0.2245, 0.5, 0.2223]], "relaxed_in": "r²SCAN+rVV10", "starting_structure": "a calculated one from the Alexandria database"}, "ground_state": {"method": "r²SCAN+rVV10", "program": "dft", "energy_above_hull_meV_per_atom": 71, "magnetic_order": "none"}, "run_times": {"this_property": ["r²SCAN+rVV10 single point with band energies (8 atoms, 32 k-points, bands at 52 k-points): 18 s on 4 vCPUs (Intel Xeon).", "r²SCAN+rVV10 single point with band energies, 5 runs (8 atoms, 32 k-points): from 9 s (bands at 223 k-points) to 19 s (bands at 320 k-points) on 16 vCPUs (Intel Xeon), summing to 68 s.", "BoltzTraP2, band interpolation and Boltzmann transport (8 atoms, 3 bands, 754 irreducible k-points): 16 s on 4 vCPUs (AMD EPYC).", "Together these used 20 vCPU-minutes."]}}